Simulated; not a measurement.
{"formula": "LaZn9Ga3", "space_group": "C2/m", "property": "relaxed structure and formation energy", "method": {"name": "r²SCAN", "program": "dft", "known_error": "On alloys and other crystals with few anions or none in our tests, it missed measured formation enthalpies by 0.05 eV per atom and volumes by 1.5% on average. Its competing phases and elements may have used any of our builds. Put on one zero, their energies agreed within 0.13 meV per atom in nine of ten, but about one magnetic run in fifty ended in another state."}, "notes": ["The hull is built from a list of measured and predicted phases of these elements, in the same method. Most of those were relaxed by a learned potential and then loosely by DFT, which in a few left the potential's cell as it was.", "The states at the Fermi level are averaged over about 0.1 eV.", "A label such as Zn1 counts that element's sites, in the structure's order.", "The formation energy is relative to double hcp La, hcp Zn and α-Ga.", "Our list of phases has no other structure of this formula, so none was compared."], "structure": {"cell": {"a": 5.5, "b": 12.439, "c": 6.763, "beta": 112.05}, "sites": [["La", "2a", 0, 0, 0], ["Zn", "2d", 0, 0.5, 0.5], ["Zn", "8j", 0.1102, 0.3902, 0.2222], ["Zn", "8j", 0.2138, 0.1786, 0.3634], ["Ga", "2c", 0, 0, 0.5], ["Ga", "4e", 0.25, 0.25, 0]], "relaxed_in": "r²SCAN", "before_relaxation": {"source": "a calculated one from the Alexandria database", "space_group": "C2/m", "cell": {"a": 5.685, "b": 12.447, "c": 6.906, "beta": 113.56}, "sites": [["La", "2a", 0, 0, 0], ["Zn", "2d", 0, 0.5, 0.5], ["Zn", "8j", 0.1063, 0.3915, 0.2196], ["Zn", "8j", 0.1973, 0.1785, 0.3596], ["Ga", "2c", 0, 0, 0.5], ["Ga", "4e", 0.25, 0.25, 0]]}}, "values": {"formation_energy_eV_per_atom": -0.17, "energy_above_hull_meV_per_atom": 85, "cohesive_energy_eV_per_atom": 2.15, "band_gap_eV": 0.0, "states_at_fermi_level_per_eV_per_atom": 0.24, "unenhanced_sommerfeld_coefficient_mJ_per_K2_per_mol_of_atoms": 0.57, "density_g_per_cm3": 7.25, "volume_Å3_per_atom": 16.49, "magnetic_order": "none", "dimensions_of_bonding": 3, "is_polar": false, "nearest_neighbours_Å": {"Zn–Zn": 2.48, "Zn–Ga": 2.6, "La–Zn": 3.19}, "neighbours": {"La": "14 Zn at 3.19 to 3.47 Å and 6 Ga (2 at 3.38 and 4 at 3.40 Å)", "Zn1": "8 Zn (4 at 2.57 and 4 at 2.68 Å), 2 Ga at 2.75 Å and 2 La at 3.47 Å [icosahedron]", "Zn2": "7 Zn (6 at 2.57 to 2.82 and 1 at 3.21 Å), 3 Ga (1 at 2.60 and 2 at 2.64 Å) and 2 La at 3.34 and 3.41 Å", "Zn3": "9 Zn at 2.48 to 3.27 Å, 3 Ga (1 at 2.69, 1 at 2.83 and 1 at 2.94 Å) and 1 La at 3.19 Å", "Ga1": "10 Zn (4 at 2.64, 2 at 2.75 and 4 at 2.83 Å) and 2 La at 3.38 Å [icosahedron]", "Ga2": "8 Zn at 2.60 to 2.94 Å, 2 Ga at 2.75 Å and 2 La at 3.40 Å [icosahedron]"}, "lowest_mixture_of_other_formulas": [{"formula": "LaZn13", "space_group": "Fm-3c", "share_of_atoms": 0.718, "formation_energy_eV_per_atom": -0.249, "structure_is_from": "the Materials Project"}, {"formula": "LaZnGa6", "space_group": "P4/mmm", "share_of_atoms": 0.205, "formation_energy_eV_per_atom": -0.372, "structure_is_from": "Alexandria"}, {"formula": "Ga", "share_of_atoms": 0.077}], "energy_above_that_mixture_meV_per_atom": 85}, "notes_on_the_results": {"notes": ["DFT reaches this structure both by itself and after a learned potential has taken the relaxation's first steps. No distortion of lower symmetry was looked for, except any that an order of spins or orbitals brings, so the crystal may be unstable against one.", "No lower state came from starting with parallel spins."]}, "run_times": {"relaxation_and_ground_state": ["The learned potential PET-MAD, first guess at the structure, which DFT may not use (13 atoms): 11 s on 4 vCPUs (AMD EPYC).", "r²SCAN single point, 3 runs (13 atoms): from 9 s (192 k-points, light settings) to 17 s (48 k-points, spin-polarised) on 4 vCPUs (AMD EPYC), summing to 42 s.", "r²SCAN single point, 3 runs (13 atoms): from 9 s (192 k-points, spin-polarised, light settings) to 12 s (432 k-points) on 16 vCPUs (AMD EPYC), summing to 32 s.", "r²SCAN relaxation, 3 runs (13 atoms): from 9 s (80 k-points, 6 steps) to 22 s (240 k-points, 6 steps) on 16 vCPUs, summing to 52 s.", "r²SCAN single point with band energies (13 atoms, 240 k-points, bands at 295 k-points): 19 s on 16 vCPUs (AMD EPYC).", "Together these used 31 vCPU-minutes."]}}